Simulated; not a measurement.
{"formula": "NiRh4Cu", "space_group": "P4/mmm", "property": "plasma frequency and Fermi velocity", "method": {"name": "r²SCAN", "program": "The DFT code and BoltzTraP2 26.3.1", "known_error": "In our tests on 28 metals, its plasma frequencies missed the measured ones by 13% in the median and were mostly too high, most of all in the magnets Fe and FeSn, at 1.7 and 2.6 times the measured."}, "notes": ["BoltzTraP2 interpolated the bands from 4075 irreducible k-points. The sums over the Fermi surface are at 300 K, without spin–orbit coupling. The plasma frequency is Drude's, unscreened. All electrons are taken to have one mean free path λ, which isn't calculated. Correlations that make electrons heavier are left out.", "These are the figures of the magnetic order that is given, and can change much with that order.", "The remaining notes are on the crystal's structure and ground state.", "r²SCAN can give a metal moments that are too large, or that the real one lacks, and can choose the wrong order."], "caution": "The crystal's structure or ground state is in some doubt; see the notes after the results.", "values": {"plasma_frequency_eV": 6.13, "rms_fermi_velocity_1e5_m_per_s": 3.8, "resistivity_times_mean_free_path_1e-16_ohm_m2": 5.53, "lowest_plasma_frequency_eV": 5.42, "highest_plasma_frequency_eV": 6.45, "resistivity_times_mean_free_path_along_best_axis_1e-16_ohm_m2": 4.99, "resistivity_times_mean_free_path_along_worst_axis_1e-16_ohm_m2": 7.02, "spin_polarisation_of_current_percent": -7}, "structure": {"cell": {"a": 2.671, "c": 10.937}, "sites": [["Ni", "1a", 0, 0, 0], ["Rh", "2g", 0, 0, 0.3335], ["Rh", "2h", 0.5, 0.5, 0.1631], ["Cu", "1d", 0.5, 0.5, 0.5]], "relaxed_in": "r²SCAN", "starting_structure": "a calculated one from the Alexandria database"}, "ground_state": {"method": "r²SCAN", "program": "dft", "energy_above_hull_meV_per_atom": 64, "magnetic_order": "ferromagnetic", "kind_of_order_is_decided_in_this_method": false}, "notes_on_the_results": {"notes": ["The plasma frequency is 6.45 eV in the ab plane and 5.42 along c, with a root mean square of 6.13.", "The resistivity times λ is 4.99 × 10⁻¹⁶ Ω m² in the ab plane and 7.02 along c, with a harmonic mean of 5.53.", "The mean plasma frequency is 4.18 eV for the majority spin and 4.48 eV for the minority spin, which add in squares. In these sums the two spins have 0.72 and 0.58 states per eV and atom, with root-mean-square velocities of 3.48 and 4.17 × 10⁵ m/s. With one relaxation time, the current's spin polarisation is 7%, in favour of the minority spin.", "The remaining notes are on the crystal's structure and ground state.", "The magnetic order is undecided, since the lowest states are too close to rank with confidence."]}, "run_times": {"this_property": ["r²SCAN single point with band energies, 18 runs (6 atoms, 1,600 k-points, spin-polarised): from 12 s (bands at 98 k-points) to 55 s (bands at 320 k-points) on 16 vCPUs, summing to 7.0 min.", "BoltzTraP2, band interpolation and Boltzmann transport, 4 runs (6 atoms, 27 bands): from 15 s (98 irreducible k-points) to 45 s (1,539 irreducible k-points) on 4 vCPUs (AMD EPYC), summing to 97 s.", "BoltzTraP2, band interpolation and Boltzmann transport (6 atoms, 27 bands, 4,075 irreducible k-points): 2.3 min on 32 vCPUs (AMD EPYC).", "Together these used 3.2 vCPU-hours."]}}